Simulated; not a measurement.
{"formula": "Cs3Re2OCl10", "space_group": "I4/mmm", "property": "magnetic ground state among collinear orders", "method": {"name": "r²SCAN+rVV10", "program": "dft", "known_error": "On insulators without a U in our tests, it told rightly whether a magnet has a net moment or is an antiferromagnet in 124 of 135, missed measured ordered moments by 0.4 μB on average, and gave an order to 9 of 22 that really have none. Its competing phases and elements may have used one too. Put on one zero, their energies agreed within 0.13 meV per atom in nine of ten, but about one magnetic run in fifty ended in another state."}, "notes": ["The moments are spins alone, and a site's is that within a sphere whose radius is about 0.4 of its atom's shortest bond. That holds only a third to three quarters of a 4d or 5d ion's spin.", "A label such as Cl2 counts that element's sites, in the structure's order.", "The values with spin–orbit coupling rest on a further run, with no atom moved and the spins started along c. All the others leave it out.", "Without a U, the gap in r²SCAN+rVV10 of a compound with moments on an open d shell can be several times too narrow.", "The magnetic orders were compared without spin–orbit coupling, which is strong on Re, and can change which is lowest."], "caution": "Some of these results are doubtful; see the notes after them.", "structure": {"cell": {"a": 7.38, "c": 17.305}, "sites": [["Cs", "2a", 0, 0, 0], ["Cs", "4d", 0, 0.5, 0.25], ["Re", "4e", 0, 0, 0.3938], ["O", "2b", 0, 0, 0.5], ["Cl", "4e", 0, 0, 0.2555], ["Cl", "16m", 0.2257, 0.2257, 0.3891]], "relaxed_in": "r²SCAN+rVV10", "starting_structure": "a measured one from the Crystallography Open Database"}, "values": {"magnetic_order": "antiferromagnetic", "kind_of_order_is_decided_in_this_method": true, "net_moment_μB_per_formula_unit": 0.0, "site_moments_μB": {"Re": [1.02, -1.02, 0.55, -0.55], "O": [0.07, -0.07], "Cl2": [0.05, -0.05, 0.0]}, "with_spin_orbit": {"sizes_of_spin_moments_μB": {"Re": {"from": 0.53, "to": 0.98}}}, "without_it_on_the_same_k_points": {"sizes_of_spin_moments_μB": {"Re": {"from": 0.55, "to": 1.02}}}, "list_of_orders_from_another_structure_or_filling": [{"order": "the ground state's order (spins opposed in all of the Re–Re pairs at 3.68 Å and half at 7.21 Å)", "energy_meV_per_magnetic_atom": -54}, {"order": "spins opposed in all of the Re–Re pairs at 3.68 Å and none at 7.21 Å", "energy_meV_per_magnetic_atom": -50}, {"order": "spins opposed in all of the Re–Re pairs at 3.68 Å and all at 7.21 Å", "energy_meV_per_magnetic_atom": -50}, {"order": "spins opposed in none of the Re–Re pairs at 3.68 Å and half at 7.21 Å (0.3 to 0.9 μB on Re)", "energy_meV_per_magnetic_atom": -4.3}, {"order": "parallel spins (0.3 to 0.9 μB on Re)", "energy_meV_per_magnetic_atom": 0}]}, "ground_state": {"method": "r²SCAN+rVV10", "program": "dft", "energy_above_hull_meV_per_atom": 45}, "notes_on_the_results": {"notes": ["By their coarse meshes of k-points, the list's energies can be several meV off.", "The runs in the list of orders had another structure, spin state or filling of the orbitals than the ground state, so their energies don't measure the coupling of its spins.", "Spins are opposed in all of the Re–Re pairs at 3.68 Å. The spins form (112) layers 1.9 to 2.6 Å apart, two up and two down. The pairs that O bridges at over 140° are Re–O–Re at 3.68 Å (180°), all opposed.", "This is the lowest state found from 19 collinear starts. The list's distances and energies, per Re, are from rougher runs with fewer k-points, on one structure close to the final one. With the two compared states relaxed and with the full k-points, this state lies 43 meV per Re below parallel spins.", "Parallel spins gain 30 meV per Re on leaving the crystal's symmetry, under which the electrons share a degenerate level's orbitals equally. That comes from filling some of those orbitals rather than others, together with the distortion, and mostly from the filling if the atoms hardly move. The comparison of the orders allows for it.", "A distortion to a lower symmetry shifts atoms by up to 0.03 Å, which is averaged out in the structure that is given. Before that averaging, half of Re has 1 O at 1.88 Å and half has 1 O at 1.80 Å.", "The ground state's band edges weren't searched for again with spin–orbit coupling, so its gap with that may be too wide."]}}